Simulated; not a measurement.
{"formula": "Sr2Y2Bi2P", "space_group": "I4/mmm", "property": "plasma frequency and Fermi velocity", "method": {"name": "r²SCAN+rVV10", "program": "The DFT code and BoltzTraP2 26.3.1", "known_error": "In our tests on 28 metals, its plasma frequencies missed the measured ones by 13% in the median and were mostly too high, most of all in the magnets Fe and FeSn, at 1.7 and 2.6 times the measured."}, "notes": ["BoltzTraP2 interpolated the bands from 625 irreducible k-points. The sums over the Fermi surface are at 300 K, without spin–orbit coupling. The plasma frequency is Drude's, unscreened. All electrons are taken to have one mean free path λ, which isn't calculated. Correlations that make electrons heavier are left out."], "values": {"plasma_frequency_eV": 2.39, "rms_fermi_velocity_1e5_m_per_s": 3.4, "resistivity_times_mean_free_path_1e-16_ohm_m2": 33.0, "lowest_plasma_frequency_eV": 0.98, "highest_plasma_frequency_eV": 2.84, "resistivity_times_mean_free_path_along_best_axis_1e-16_ohm_m2": 23.8, "resistivity_times_mean_free_path_along_worst_axis_1e-16_ohm_m2": 142}, "structure": {"cell": {"a": 5.236, "c": 17.136}, "sites": [["Sr", "4e", 0, 0, 0.1737], ["Y", "4c", 0, 0.5, 0], ["Bi", "4e", 0, 0, 0.3717], ["P", "2a", 0, 0, 0]], "relaxed_in": "r²SCAN+rVV10", "starting_structure": "a calculated one from the Alexandria database"}, "ground_state": {"method": "r²SCAN+rVV10", "program": "dft", "energy_above_hull_meV_per_atom": 110, "magnetic_order": "none"}, "notes_on_the_results": {"notes": ["The plasma frequency is 2.84 eV in the ab plane and 0.98 along c, with a root mean square of 2.39. On their own k-mesh, these sums have 0.63 states per eV and atom at the Fermi level.", "The resistivity times λ is 23.8 × 10⁻¹⁶ Ω m² in the ab plane and 142 along c, with a harmonic mean of 33.0."]}, "run_times": {"this_property": ["r²SCAN+rVV10 single point with band energies (7 atoms, 243 k-points, bands at 46 k-points): 15 s on 4 vCPUs (AMD EPYC).", "r²SCAN+rVV10 single point with band energies, 6 runs (7 atoms, 243 k-points): from 6 s (bands at 100 k-points) to 15 s (bands at 320 k-points) on 16 vCPUs (AMD EPYC), summing to 70 s.", "BoltzTraP2, band interpolation and Boltzmann transport, 4 runs (7 atoms, 7 bands): from 3 s (46 irreducible k-points) to 5 s (625 irreducible k-points) on 4 vCPUs (Intel Xeon), summing to 15 s.", "Together these used 21 vCPU-minutes."]}}